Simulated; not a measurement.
{"formula": "Hf3GeO8", "space_group": "P-43m", "property": "point defect", "of": {"defect": "interstitial H"}, "method": {"name": "HSE06 supercell at one k-point, with the atoms held where r²SCAN left them after a search in PBEsol, and corrected for its size", "program": "VASP 6.6.1, with our DFT code for the band gap and the permittivities, and pydefect 0.10.1 for the correction", "known_error": "Hydrogen's levels were 0.09 eV from measured ones on average in eight semiconductors, though in wide gaps it came out deep where a shallow state is also seen."}, "notes": ["Charges from +1 to −1 were calculated, in a supercell of 96 atoms whose images lie 10.1 Å apart. There, at one mean-value k-point, away from Γ, VASP relaxed twelve defect structures with PBEsol, and then, with r²SCAN, the best at each charge that the defect held. A relaxation stops, often at its first step in the second functional, once it is predicted to gain under 4 meV more in the first or 8 meV in the second, and that gain is counted. One that runs out of steps may have up to 50 meV left. The size correction (after Kumagai and Oba) uses a static permittivity of 19.7.", "VASP then ran HSE06 on four of the defect's structures and on the perfect cell, with the atoms held. Those are the states that were stable in r²SCAN or might become so, and the hybrid hasn't tested any other charge. The valence-band top is the perfect cell's highest level, moved by r²SCAN's step from its k-point to the true top, and the gap of 6.1 eV is HSE06's by our DFT code. These values leave out spin–orbit coupling, which hardly changes the ground state's gap.", "Only its likeliest places were calculated, so a lower one may have been missed. Only the nearest neighbours are listed, so longer bonds may be left out.", "The remaining notes are on the crystal's structure and ground state.", "The gap in r²SCAN is typically 20 to 30% too narrow, by our tests."], "caution": "Some of these results are doubtful; see the notes after them.", "structure": {"cell": {"a": 5.036}, "sites": [["Hf", "3c", 0, 0.5, 0.5], ["Ge", "1a", 0, 0, 0], ["O", "4e", 0.2043, 0.2043, 0.2043], ["O", "4e", 0.6997, 0.6997, 0.6997]], "relaxed_in": "r²SCAN", "starting_structure": "a calculated one from the Alexandria database"}, "values": {"host_band_gap_eV": 6.1, "stable_charges": [1, -1], "transition_levels": [{"charges": "+1/-1", "above_valence_band_eV": 4.33, "below_conduction_band_eV": 1.77}]}, "ground_state": {"method": "r²SCAN", "program": "our DFT code", "energy_above_hull_meV_per_atom": 13, "magnetic_order": "none"}, "notes_on_the_results": {"notes": ["As the Fermi level rises through the gap, the defect's charge goes from +1 to −1. (+1/−1) lies 4.33 eV above the valence-band top and 1.77 eV below the conduction-band bottom. It takes more than one electron at once (negative U), and there the charge 0 lies 1.45 eV higher.", "Counting from the valence-band top, the study from r²SCAN's energies, in the same gap, has (+1/−1) at 4.23 eV.", "At a charge of +1, it has 1 O at 1.01 Å. At a charge of −1, it has 2 Hf at 2.11 Å, 7 O at 2.10 to 2.42 Å and 1 Ge at 2.55 Å.", "HSE06 often makes so wide a gap too narrow, by a few tenths of an eV or, in the widest, by over 2 eV, so levels may lie further from one edge or both than is given, and one just inside the true gap may be missed.", "Another form of this crystal is 1 meV per atom lower, so this one may be unstable to a distortion that this supercell can't hold."]}, "run_times": {"this_property": ["Our DFT code, r²SCAN single point (12 atoms, 5×5×5 k-mesh): 7 s on 4 vCPUs (AMD EPYC).", "Our DFT code, HSE06 single point with band energies (12 atoms, 54 k-points, bands at 1 k-point): 20 s on 16 vCPUs (AMD EPYC).", "Our DFT code, r²SCAN single point with band energies (12 atoms, 128 k-points, bands at 4 k-points): 7 s on 4 vCPUs (AMD EPYC).", "Our DFT code, r²SCAN DFPT Γ-point phonons, permittivity and Born charges with their ground state (12 atoms, 5×5×5 k-mesh, further k-points of its own for the field's response): 22 s on 16 vCPUs (AMD EPYC).", "pydefect, finite-size charge corrections, 20 runs: 2 to 4 s each on 4 vCPUs, summing to 56 s.", "Its runs, timed or not, include those on the perfect crystal, and the semilocal search for the defect's structures."]}}